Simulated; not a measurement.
{"formula": "TaPdGa", "space_group": "I4mm", "property": "Bader charges", "method": {"name": "r²SCAN, with Bader's analysis of the density", "program": "our DFT code", "known_error": "In our tests on over 100 crystals, our DFT code's and VASP's mean charges of an element differed by 0.01 e in the median, and by about 0.3 e at most, in perchlorates, where our DFT code's match a calculation with all the electrons."}, "notes": ["A Bader charge is not an oxidation state: in a salt it's usually smaller, and in an alloy it also counts how the atoms share the space.", "Our own script averages the atoms' charges, and gives any maximum of the density on a bond between two like atoms of a non-metal or metalloid to those atoms.", "Electrons between the atoms, as in an electride, count as an atom's unless the density has a maximum there.", "The values leave out spin–orbit coupling."], "values": {"mean_charges_e": {"Ta": 0.79, "Pd": -0.8, "Ga": 0.0}, "mean_basin_volumes_Å3": {"Ta": 15.5, "Pd": 17.3, "Ga": 13.5}}, "structure": {"cell": {"a": 2.9, "c": 11.016}, "sites": [["Ta", "2a", 0, 0, 0], ["Pd", "2a", 0, 0, 0.3185], ["Ga", "2a", 0, 0, 0.6699]], "relaxed_in": "r²SCAN", "starting_structure": "a calculated one from the Alexandria database"}, "ground_state": {"method": "r²SCAN", "program": "our DFT code", "energy_above_hull_meV_per_atom": 74, "magnetic_order": "none"}, "run_times": {"this_property": ["Our DFT code, r²SCAN single point with Bader charges (3 atoms, 4,608 k-points): 20 s on 4 vCPUs (AMD EPYC)."]}}